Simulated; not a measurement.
{"formula": "ZnAlPSe", "space_group": "R3m", "property": "point defect", "of": {"defect": "Al on Zn's site"}, "method": {"name": "HSE06 supercell at one k-point, with the atoms held where r²SCAN left them after a search in PBEsol, and corrected for its size", "program": "VASP 6.6.1, with our DFT code for the band gap and the permittivities, and pydefect 0.10.1 for the correction"}, "notes": ["Charges from +1 to −1 were calculated, in a supercell of 48 atoms whose images lie 10.4 Å apart. There, at one mean-value k-point, away from Γ, VASP relaxed twelve defect structures with PBEsol, and then, with r²SCAN, the best at each charge that the defect held. A relaxation stops, often at its first step in the second functional, once it is predicted to gain under 4 meV more in the first or 8 meV in the second, and that gain is counted. One that runs out of steps may have up to 50 meV left. The size correction (after Kumagai and Oba) uses a static permittivity of 9.4 to 9.6 by axis.", "Only the nearest neighbours are listed, so longer bonds may be left out.", "The remaining notes are on the crystal's structure and ground state.", "The gap in r²SCAN is typically 20 to 30% too narrow, by our tests."], "caution": "Some of these results are doubtful; see the notes after them.", "values": {"host_band_gap_eV": 2.91, "stable_charges": [1, -1], "further_charges_may_be_stable": true, "transition_levels": [{"charges": "+1/-1", "above_valence_band_eV": 2.86, "below_conduction_band_eV": 0.06}]}, "structure": {"cell": {"a": 3.924, "c": 19.337}, "sites": [["Zn", "3a", 0, 0, 0], ["Al", "3a", 0, 0, 0.4908], ["P", "3a", 0, 0, 0.1207], ["Se", "3a", 0, 0, 0.617]], "relaxed_in": "r²SCAN", "starting_structure": "a calculated one, made by putting other elements into a structure from the Materials Project or the Crystallography Open Database and relaxing it with the learned potential PET-OMat"}, "ground_state": {"method": "r²SCAN", "program": "our DFT code", "energy_above_hull_meV_per_atom": 9, "magnetic_order": "none"}, "notes_on_the_results": {"notes": ["VASP then ran HSE06 on two of the defect's structures and on the perfect cell, with the atoms held. Those are the states that were stable in r²SCAN or might become so, and the hybrid hasn't tested any other charge. The valence-band top is the perfect cell's highest level, moved by r²SCAN's step from its k-point to the true top, and the gap of 2.9 eV is HSE06's by our DFT code.", "As the Fermi level rises through the gap, the defect's charge goes from +1 to −1. (+1/−1) lies 2.86 eV above the valence-band top and 0.06 eV below the conduction-band bottom. It takes more than one electron at once, but there the charge 0 lies 0.00 eV higher by a hydrogen-like estimate, so near that a negative U isn't shown.", "Counting from the valence-band top, the study from r²SCAN's energies, in the same gap, has (+1/−1) at 2.84 eV.", "At a charge of +1, it has 1 P at 2.35 Å and 3 Se at 2.41 Å, where Zn had 1 P at 2.33 Å and 3 Se at 2.46 Å. At a charge of −1, it has 1 P at 2.37 Å, 2 Se at 2.44 Å and 1 Al at 2.70 Å, where Zn had 1 P at 2.33 Å and 3 Se at 2.46 Å (of which 1 Se is now 3.50 Å away), and lies 1.2 Å off the site.", "The level (+1/−1) lies so near the conduction-band bottom that the charge −1 may not be stable. HSE06 often makes so wide a gap too narrow, by a few tenths of an eV or, in the widest, by over 2 eV, so levels may lie further from one edge or both than is given, and one just inside the true gap may be missed."], "on_the_method": {"known_error": "This sort of defect wasn't checked systematically, but donors' levels deeper than 0.1 eV were 0.3 eV from measured ones on average, and anion vacancies' 0.5 eV."}}, "run_times": {"this_property": ["Our DFT code, r²SCAN single point (4 atoms, 108 k-points): 4 s on 4 vCPUs (Intel Xeon 6975P-C).", "Our DFT code, HSE06 single point (4 atoms, 108 k-points): 13 s on 16 vCPUs (AMD EPYC).", "Our DFT code, r²SCAN single point with band energies (4 atoms, 256 k-points, bands at 4 k-points): 7 s on 4 vCPUs (AMD EPYC).", "Our DFT code, r²SCAN DFPT Γ-point phonons, permittivity and Born charges with their ground state (4 atoms, 196 k-points, further k-points of its own for the field's response): 34 s on 4 vCPUs (AMD EPYC).", "pydefect, finite-size charge corrections, 13 runs: 2 to 3 s each on 4 vCPUs (AMD EPYC), summing to 30 s.", "Its runs, timed or not, include those on the perfect crystal, and the semilocal search for the defect's structures."]}}